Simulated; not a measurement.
{"formula": "K2AgCeBr6", "space_group": "P2_1/c", "property": "relaxed structure and formation energy", "method": {"name": "r²SCAN+U (U = 1 eV on Ce)", "program": "dft", "known_error": "On oxides and halides of Ce and uranium in our tests, it missed measured formation enthalpies by 0.04 eV per atom on average."}, "notes": ["A learned potential took the relaxation's first steps, and DFT finished it. No distortion of lower symmetry was looked for, except any that an order of spins or orbitals brings, so the crystal may be unstable against one.", "The hull is built from a list of measured and predicted phases of these elements, in the same method. Most of those were relaxed by a learned potential and then loosely by DFT, which in a few left the potential's cell as it was.", "The energies of the metals with a U, and of O₂, F₂ and Cl₂, each have a shift that is fitted to measured formation enthalpies.", "A label such as Br1 counts that element's sites, in the structure's order.", "The formation energy is relative to bcc K, fcc Ag, Ce's fitted energy and solid Br₂.", "The electrons with a U may settle in several states, and this is the lowest that a search found in this cell. The moment on Ce is the spin alone, without the orbital moment, which opposes the spin and is usually larger.", "In our tests on UO₂, CeO₂ and CeF₃, the gap in r²SCAN+U was about 1 to 3 eV too narrow (against the measured gaps in Chen and Kaltsoyannis, J. Phys. Chem. C 126, 11426, 2022; Lukens et al., Chemical Science, 2023; and Itoh et al., Journal of Luminescence, 2009).", "r²SCAN+U can choose the wrong magnetic order, or give one to a crystal that really has none."], "caution": "Some of these results are doubtful; see the notes after them.", "structure": {"cell": {"a": 7.574, "b": 8.102, "c": 13.165, "beta": 123.68}, "sites": [["K", "4e", 0.2137, 0.0857, 0.7459], ["Ag", "2a", 0, 0, 0], ["Ce", "2d", 0.5, 0, 0.5], ["Br", "4e", 0.1313, 0.1933, 0.4443], ["Br", "4e", 0.2569, 0.6949, 0.4444], ["Br", "4e", 0.3593, 0.0297, 0.2452]], "relaxed_in": "r²SCAN+U (U = 1 eV on Ce)", "before_relaxation": {"source": "a calculated one from the Alexandria database", "space_group": "P2_1/c", "cell": {"a": 7.713, "b": 8.141, "c": 13.366, "beta": 124.12}, "sites": [["K", "4e", 0.2174, 0.0786, 0.7456], ["Ag", "2a", 0, 0, 0], ["Ce", "2d", 0.5, 0, 0.5], ["Br", "4e", 0.1397, 0.1968, 0.4449], ["Br", "4e", 0.2526, 0.7, 0.4447], ["Br", "4e", 0.3582, 0.0301, 0.2472]]}}, "values": {"formation_energy_eV_per_atom": -1.793, "energy_above_hull_meV_per_atom": 26, "band_gap_eV": 2.1, "gap_is_direct": true, "least_direct_gap_eV": 2.1, "density_g_per_cm3": 3.98, "volume_Å3_per_atom": 33.61, "magnetic_order": "ferromagnetic", "kind_of_order_is_decided_in_this_method": false, "net_moment_μB_per_formula_unit": 1.0, "dimensions_of_bonding": 3, "is_polar": false, "nearest_neighbours_Å": {"Ag–Br": 2.85, "Ce–Br": 2.91, "K–Br": 3.3}, "neighbours": {"K": "8 Br at 3.30 to 3.92 Å [1 more Br at 4.50 Å]", "Ag": "6 Br (2 at 2.85, 2 at 2.90 and 2 at 2.92 Å) [AgBr₆ octahedron]", "Ce": "6 Br (2 at 2.91 and 4 at 2.92 Å) [CeBr₆ octahedron]", "Br1": "1 Ag at 2.92 Å, 1 Ce at 2.92 Å and 3 K (1 at 3.31, 1 at 3.50 and 1 at 3.76 Å)", "Br2": "1 Ag at 2.90 Å, 1 Ce at 2.92 Å and 3 K (1 at 3.34, 1 at 3.50 and 1 at 3.92 Å)", "Br3": "1 Ag at 2.85 Å, 1 Ce at 2.91 Å and 2 K at 3.30 and 3.31 Å"}, "lowest_mixture_of_other_formulas": [{"formula": "K2CeBr5", "space_group": "Pnma", "share_of_atoms": 0.8, "formation_energy_eV_per_atom": -2.16, "structure_is_from": "the Materials Project"}, {"formula": "AgBr", "space_group": "Fm-3m", "share_of_atoms": 0.2, "formation_energy_eV_per_atom": -0.456, "structure_is_from": "the Materials Project"}], "energy_above_that_mixture_meV_per_atom": 26}, "notes_on_the_results": {"notes": ["Through its 6 Br, Ag shares corners with 6 Ce. Through its 6 Br, Ce shares corners with 6 Ag. That count leaves out K.", "Another structure of this formula, one from the Materials Project in space group Fm-3m, lies 66 meV per atom above the crystal.", "The magnetic order is undecided, since the lowest states are too close to rank with confidence. The spins lie 7.6 Å or more apart and hardly couple, so they would be paramagnetic at all but the lowest temperatures.", "Occupations of the f shells' natural orbitals, out of 1 for each spin, with U = 1 eV on Ce: Ce, majority 1.00, 0.04, 0.03 × 2, 0.01 × 3 and minority 0.02 × 3, 0.01 × 3, 0.00.", "The band gap is direct, at the zone-boundary point k = (0, 0.5, 0.5). Both edges of the gap belong to the majority spin. The valence bands are as high at Γ, to within 0.01 eV. Here k is in the reciprocal axes of the conventional cell."]}, "run_times": {"relaxation_and_ground_state": ["The learned potential PET-MAD, first guess at the structure, which DFT may not use (20 atoms): 10 s on 4 vCPUs (Intel Xeon).", "r²SCAN+U single point, 9 runs (spin-polarised): from 29 s (20 atoms, 18 k-points, light settings) to 3.6 min (20 atoms, 60 k-points) on 16 vCPUs (Intel Xeon), summing to 13 min.", "r²SCAN+U single point, 5 runs (20 atoms, light settings): from 13 s (18 k-points) to 92 s (16 k-points, spin-polarised) on 4 vCPUs, summing to 4.7 min.", "r²SCAN+U search for the lowest filling of the orbitals, 2 runs (20 atoms, 4 k-points, spin-polarised, light settings): 46 to 58 s each on 4 vCPUs.", "r²SCAN+U relaxation (20 atoms, 18 k-points, spin-polarised, 6 steps): 3.9 min on 16 vCPUs (Intel Xeon).", "r²SCAN+U single point with band energies, 2 runs (20 atoms, 60 k-points, spin-polarised): 42 s (bands at 40 k-points) and 1.9 min (bands at 70 k-points) on 16 vCPUs.", "Together these used 5.5 vCPU-hours."]}}